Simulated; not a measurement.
{"property": "adsorption energy", "adsorbate": "XeF2", "adsorbate_name": "xenon difluoride", "adsorbate_formula": "F2Xe", "surface": "α-quartz SiO₂(0001) with 9.7 geminal silanols per nm²", "series": ["Adsorption of fluorinating gases on α-quartz SiO₂(0001) with 9.7 geminal silanols per nm², changing the gas", "Adsorption of XeF2 on hydroxylated SiO₂, changing its form and face"], "definition": "The energy of the slab with one adsorbate, less those of the relaxed clean slab and the free adsorbate, so that a negative one means binding. It has no zero-point, thermal or spin–orbit term.", "method": "Plane-wave PAW DFT, with a dipole correction and Gaussian smearing of 0.01 eV, extrapolated to none. r²SCAN+rVV10 relaxed the slabs at a cutoff of 570 eV with the Γ point. rev-vdW-DF2, RPBE-D3, HSE06-D3 and ωB97M-V are self-consistent single points on those structures, at 510 eV (570 for ωB97M-V). D3 is the dftd3 library's, with zero damping for RPBE and Becke–Johnson damping for HSE06. The free adsorbate is in a box, at Γ. The DFT code's cutoffs are the middle of a smooth edge, and its single points have its search for lower electronic states. The slab's runs have no spin, and that with the adsorbate was tested for a magnetic state.", "slab": "The slab was cut from the bulk crystal, with five planes of Si. Its lowest layers are held at the bulk's places, and their cut bonds are capped with OH. Its top was annealed with the learned potential PET-MAD-S 1.6, and r²SCAN+rVV10 then chose among several forms. Its cell has 35 Si, 84 O and 28 H, and one adsorbate on one side, which is 0.70 per nm².", "search": "The learned potential PET-MAD with D3 proposed poses from 80 starts and 24 further moves. DFT took a few steps in 10 trials, and went on to relax 4. The search was for the whole molecule, and didn't look for its reactions, whose products may lie much lower. Starts were put in contact, so a barrier may lie between the gas and a structure here.", "known_errors": "Against 14 measured energies of small molecules on hydroxylated silica, r²SCAN+rVV10 failed our check. It missed them by 0.51 eV on average (95% of their mean), mostly binding too strongly, and changes between like cases by 0.30 eV (326%). The other methods' errors in the energies were 83% in rev-vdW-DF2, 78% in RPBE-D3, 101% in HSE06-D3 and 93% in ωB97M-V. All but one of those cases set a powder against the best site of a small patch of glass, which has deep hollows and strained Si. They leave out additions across a Si–O bond, by a rule made after the first results. On quartz, the one crystal, r²SCAN+rVV10's error was 5%. None of those adsorbates had F or Xe. In 76 adsorptions of molecules on silicon and, less often, its oxide and nitride, mostly weak ones, the mean differences from our values corrected to CCSD(T) were 8% (0.05 eV) for r²SCAN+rVV10, 10% for rev-vdW-DF2, 12% for ωB97M-V, 15% for RPBE-D3 and 17% for HSE06-D3. In 70 random cases, two searches that were at least as thorough as this one differed by over 0.05 eV in five (by up to 1.2 eV, or about 50%), and in a sixth only one of them found a minimum with the molecule whole. So a lower structure is missed in a few per cent or more. In 25 cases, 1.3 to 2 times the area moved the energy by 0.02 eV on average (1%), and 0.19 at most. In 27 cases on nine crystalline faces, a slab half as thick again moved it by 0.01 eV on average (1%) and 0.08 at most, but on rutile TiO₂(110) the thickness moved it by up to 0.3 eV (12%).", "adsorption_energy_eV": {"r²SCAN+rVV10": -0.38, "rev-vdW-DF2": -0.27, "RPBE-D3": -0.23, "HSE06-D3": -0.31, "ωB97M-V": -0.36}, "agreement": "The 5 functionals agree on the sign. They span 0.15 eV, or 39% of r²SCAN+rVV10's value.", "in_r²SCAN+rVV10": {"geometry": {"about": "A bond here is a distance within 0.4 Å of the sum of two covalent radii, or 0.3 Å with H.", "binding": "No atom of it is within bonding distance of the surface, and it has no ordinary hydrogen bond.", "pair_that_comes_nearest_to_a_bond_ang": {"adsorbate F to surface Si": 3.1}, "height_of_its_lowest_F_over_the_outermost_O_ang": 1.22, "its_most_changed_bonds_free_and_adsorbed_ang": {"Xe–F": [[1.993, 2.014], [1.993, 1.984]]}, "largest_move_in_the_slab_but_for_H_ang": {"O": 0.08}, "shortest_distance_to_its_periodic_images_ang": 11.48}, "parts_of_the_energy_eV": {"straining_the_slab": 0.03, "straining_the_adsorbate": 0.0, "joining_the_two_in_those_shapes": -0.41}, "rVV10's_term_within_the_whole_eV": -0.16, "bader_charges_e": {"net_on_the_adsorbate's_atoms": 0.0}, "dipole_of_the_free_adsorbate_debye": 0.0, "shift_of_the_vacuum_level_on_adsorption_eV": -0.04, "vibrations": {"about": "Harmonic and unscaled. The slab is fixed. Modes against the surface are rough, and those under 100 cm⁻¹ aren't listed.", "free_per_cm": [549, 508, 209, 208], "adsorbed_per_cm": [547, 503, 216, 211], "change_of_zero_point_energy_on_adsorption_eV": 0.01}, "other_relaxed_structures": [{"binding": "No atom of it is within bonding distance of the surface. It accepts 1 hydrogen bond.", "energy_from_the_same_zero_eV": -0.32}], "structure": {"about": "In Å, from the slab's nearest atom, with z along the outward normal.", "cell_ang": [[12.878, 0.0, 0.0], [-6.439, 11.153, 0.0], [0.0, 0.0, 30.0]], "adsorbate": ["Xe -3.04 0.90 2.84", "F -3.86 1.53 4.53", "F -2.19 0.25 1.13"], "nearest_atoms_of_the_slab": ["H 0.00 0.00 0.00", "H -1.27 -1.95 0.09", "O -2.76 -0.25 -1.51", "H -2.22 2.77 0.00", "O -0.31 -1.80 0.07", "O -4.93 -0.19 0.02", "H -4.60 1.53 -0.13", "O 0.43 0.84 -0.26", "O -1.27 2.97 0.04", "Si -4.01 -1.12 -0.97", "O -3.31 -2.37 -0.24", "O -4.21 2.42 -0.24", "Si -0.34 2.07 -0.96", "O -1.25 1.71 -2.25"]}}, "orbital_levels_from_the_vacuum_eV": {"about": "A thin slab's edges differ from a thick crystal's, and may be those of either face. An empty level within 1.2 eV of the vacuum is left out.", "r²SCAN+rVV10": {"clean_slab_over_the_whole_zone": {"highest_filled": -8.37, "lowest_empty": -1.91}, "free_adsorbate": {"highest_filled": -8.55, "lowest_empty": -3.85}, "with_the_adsorbate_on_the_mesh": {"highest_filled": -8.33, "lowest_empty": -4.17, "shares_of_those_on_the_adsorbate": [0.0, 0.97]}}, "HSE06": {"clean_slab_over_the_whole_zone": {"highest_filled": -9.29, "lowest_empty": -1.64}, "free_adsorbate": {"highest_filled": -9.5, "lowest_empty": -3.48}, "with_the_adsorbate_on_the_mesh": {"highest_filled": -9.25, "lowest_empty": -3.75, "shares_of_those_on_the_adsorbate": [0.0, 0.97]}}}, "runs_below": "They are those on the slab with its adsorbate, and any that ran out of memory. The references' had like inputs, and are left out with their warnings. The first steps were stopped after six on purpose, which the DFT code can call a failure.", "run_times": ["search for poses with the learned potential PET-MAD-S 1.6.0 and D3 (150 atoms): 1,548 s on 16 vCPUs (AMD EPYC).", "r²SCAN+rVV10 first steps from several poses in the DFT code, 3 runs (150 atoms): 199 to 523 s each on 8 vCPUs (AMD EPYC).", "r²SCAN+rVV10 relaxation, 4 runs (150 atoms): 39 to 128 s each on 8 vCPUs (AMD EPYC).", "r²SCAN+rVV10 forces at displaced structures, for vibrations, in the DFT code (150 atoms): 586 s on 8 vCPUs (AMD EPYC).", "r²SCAN+rVV10 single point, 3 runs (150 atoms): 122 to 233 s each on 8 vCPUs (AMD EPYC).", "rev-vdW-DF2 and RPBE single points (150 atoms): 39 s on 8 vCPUs (AMD EPYC).", "HSE06 single point (150 atoms): 17 s on one H200.", "ωB97M-V single point (150 atoms): 21 s on one H200."]}